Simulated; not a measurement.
{"formula": "Pt5InP", "space_group": "P4/mmm", "property": "Seebeck coefficient against doping and temperature", "of": {"carriers": "electrons"}, "method": {"name": "Boltzmann equation at a constant relaxation time, on HSE06's bands with spin–orbit coupling, as our own script fitted them to its levels and r²SCAN's", "program": "The DFT code and BoltzTraP2 26.3.1", "known_error": "In our tests on five undoped semimetals at 300 K, it had the wrong sign in two, and missed the measured coefficients by 8 to 79 μV/K, while it gave another, Fe₂VAl, a false gap of about 1 eV. In later tests with the DFT code on ScAs and WSi₂, whose bands overlap by over 1 eV, it had the right signs, and missed their small coefficients by up to 7 μV/K. Our only test on a doped crystal whose bands overlap by over 0.1 eV in r²SCAN was Cu₃SbSe₄, which is really a semiconductor, and there it missed measured coefficients by up to 370 μV/K."}, "notes": ["Each mass is that of one parabolic band with as many electrons and the same conductivity or Seebeck coefficient. Those are of the electrons alone, and count the undoped crystal's own among them.", "The values without an axis are for grains of all orientations side by side.", "While one sign of carrier conducts, the coefficient depends on how the relaxation time changes with energy, and not on its length. The second set of values has scattering in proportion to the density of states, which in doped crystals missed measurements by more, nearly always falling short, and sometimes had the wrong sign. Among undoped semimetals it had the measured sign in CoSi, NbP, NbAs, TaAs and ScAs, but on r²SCAN's bands not in Fe₂VAl.", "Doping only moves the Fermi level in the static crystal's bands, which is crude at 10²¹ per cm³. Phonon drag and polarons are left out, and whether the crystal can be so doped or so heated isn't calculated."], "caution": "Some of these results are doubtful; see the notes after them.", "structure": {"cell": {"a": 3.963, "c": 7.025}, "sites": [["Pt", "1a", 0, 0, 0], ["Pt", "4i", 0, 0.5, 0.2977], ["In", "1c", 0.5, 0.5, 0], ["P", "1b", 0, 0, 0.5]], "relaxed_in": "r²SCAN", "starting_structure": "a calculated one from the Materials Project"}, "values": {"net_doping_per_cm3": [1e+18, 1e+19, 1e+20, 1e+21], "seebeck_coefficient_microvolt_per_K": {"300 K": [-1, -1, -1, -3], "600 K": [-2, -2, -2, -8], "900 K": [-3, -3, -4, -13]}, "seebeck_coefficient_with_scattering_by_density_of_states_microvolt_per_K": {"300 K": [4, 4, 5, 7], "600 K": [4, 4, 5, 14], "900 K": [5, 6, 7, 16]}, "seebeck_coefficient_by_axis_microvolt_per_K": {"a": {"300 K": [1, 1, 1, -3], "600 K": [3, 3, 2, -6], "900 K": [4, 4, 3, -11]}, "c": {"300 K": [-4, -4, -4, -4], "600 K": [-8, -8, -8, -9], "900 K": [-12, -12, -12, -15]}}, "conductivity_over_relaxation_time_1e18_per_ohm_m_s": {"300 K": [230, 230, 230, 240], "600 K": [230, 230, 230, 240], "900 K": [240, 240, 240, 240]}, "conductivity_over_relaxation_time_by_axis_1e18_per_ohm_m_s": {"a": {"300 K": [190, 190, 190, 190], "600 K": [190, 190, 190, 190], "900 K": [200, 190, 190, 200]}, "c": {"300 K": [310, 320, 320, 330], "600 K": [310, 310, 320, 330], "900 K": [320, 320, 320, 340]}}, "undoped_seebeck_coefficient_microvolt_per_K": {"300 K": -1, "600 K": -2, "900 K": -3}, "undoped_seebeck_coefficient_with_scattering_by_density_of_states_microvolt_per_K": {"300 K": 4, "600 K": 4, "900 K": 5}, "undoped_seebeck_coefficient_by_axis_microvolt_per_K": {"a": {"300 K": 1, "600 K": 3, "900 K": 4}, "c": {"300 K": -4, "600 K": -8, "900 K": -12}}, "undoped_conductivity_over_relaxation_time_1e18_per_ohm_m_s": {"300 K": 230, "600 K": 230, "900 K": 240}, "undoped_conductivity_over_relaxation_time_by_axis_1e18_per_ohm_m_s": {"a": {"300 K": 190, "600 K": 190, "900 K": 200}, "c": {"300 K": 310, "600 K": 310, "900 K": 320}}, "undoped_carriers_of_each_sign_per_cm3": {"300 K": 1.4e+21, "600 K": 1.5e+21, "900 K": 1.5e+21}, "fermi_level_above_the_conduction_band_bottom_eV": {"300 K": [0.62, 0.62, 0.63, 0.74], "600 K": [0.61, 0.62, 0.63, 0.74], "900 K": [0.61, 0.61, 0.62, 0.73]}, "conductivity_mass_in_electron_masses": {"300 K": [0.47, 0.47, 0.48, 0.54], "600 K": [0.48, 0.48, 0.48, 0.54], "900 K": [0.49, 0.49, 0.49, 0.54]}, "seebeck_mass_in_electron_masses": {"300 K": [0.7, 0.7, 0.71, 0.86], "600 K": [0.73, 0.73, 0.75, 0.97], "900 K": [0.81, 0.81, 0.83, 1.1]}, "highest_power_factor_over_relaxation_time_1e10_W_per_m_K2_s": {"300 K": 0.26, "600 K": 1.4, "900 K": 4.0}, "doping_at_that_power_factor_per_cm3": {"300 K": 1e+21, "600 K": 1e+21, "900 K": 1e+21}, "seebeck_coefficient_at_that_power_factor_microvolt_per_K": {"300 K": -3, "600 K": -8, "900 K": -13}, "overlap_of_these_bands_eV": 1.67}, "ground_state": {"method": "r²SCAN", "program": "dft", "energy_above_hull_meV_per_atom": 0, "magnetic_order": "none"}, "notes_on_the_results": {"notes": ["The bands are r²SCAN's, corrected by a fit to HSE06's own levels at 42 k-points. Near the edges the fit misses a point that is left out of it by about 6 meV, on average.", "The bands have an overlap of 1.67 eV, against an overlap of 1.34 eV in r²SCAN with spin–orbit coupling. A narrow gap or an overlap can change much with the method, and these results with it.", "Within 0.3 eV of their bottom, the conduction bands have minima at a point near k = (0.5, 0.35, 0) (4 valleys). Here k is in the reciprocal axes of the conventional cell. Valleys with a barrier of under 15 meV between them count as one.", "BoltzTraP2 interpolated the bands from 806 k-points that symmetry leaves distinct, and misses further points in and around the overlap by about 10 meV.", "If the real crystal has a gap, even HSE06 may leave it too narrow or closed, since the structure was relaxed without one, which can move the bonds that set it.", "The undoped crystal's own electrons and holes change the coefficient by 10 μV/K or more up to 10²¹ per cm³ at 300 K, up to 10²¹ at 600 K and up to 10²¹ at 900 K, and the second set's often at heavier doping and lower temperature too. Those values hang on the overlap, and on giving electrons and holes the same relaxation time.", "The undoped values hang on the overlap, and the coefficient above all on the assumption that electrons and holes have the same relaxation time. At 300, 600 and 900 K the two sets disagree even in its sign, so the bands alone don't settle it.", "The highest power factor is sought among the dopings of 10¹⁷ to 10²¹ per cm³ that give the coefficient the carriers' own sign, and leave the Fermi level within 0.5 eV of the overlap. At 300, 600 and 900 K it is still rising at one of those limits. At 300, 600 and 900 K its coefficient is under 100 μV/K in size, so the carriers' own conduction of heat would leave a poor thermoelectric."]}, "run_times": {"this_property": ["r²SCAN+SOC single point with band energies, 11 runs (7 atoms, 486 k-points): from 10 s (bands at 1 k-point) to 27 s (bands at 133 k-points) on 16 vCPUs (AMD EPYC), summing to 3.4 min.", "Gaussian-process model of a hybrid's correction to the bands, 3 runs: 1 s each on 4 vCPUs, summing to 3 s.", "HSE06+SOC single point with band energies, 3 runs (7 atoms, 75 k-points, light settings): from 3.9 min (bands at 9 k-points) to 6.9 min (bands at 12 k-points) on 16 vCPUs (AMD EPYC), summing to 16 min.", "BoltzTraP2, band interpolation and Boltzmann transport (7 atoms, 11 bands, 806 irreducible k-points): 30 s on 4 vCPUs (Intel Xeon).", "BoltzTraP2, band interpolation and search for valleys (7 atoms, 11 bands, 806 irreducible k-points): 24 s on 4 vCPUs (Intel Xeon).", "Together these used 5.1 vCPU-hours."]}}